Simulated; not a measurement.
{"formula": "Ni2IrZn", "space_group": "Cmmm", "property": "optical response and colour of a metal", "method": {"name": "r²SCAN", "program": "dft", "known_error": "In our tests on 21 metals, its reflectance near 633 nm missed the measured one by 4 percentage points in the median, but by 19 to 28 in copper, TiN and AuAl₂, and in an earlier test by 38 in VN."}, "notes": ["The spectrum is that of independent particles, without local fields or spin–orbit coupling. The free electrons' damping isn't calculated, but taken as 0.1 eV. The transitions between bands are smeared by 0.1 eV, and their lifetimes, which would smooth peaks and dips, are left out.", "A reflectance is a flat surface's at normal incidence, and the colour is that of its mirror reflection in daylight. They and ε are means over polarisations. The film is free-standing and has that mean ε, and the sunlight is AM1.5G. The sphere is far smaller than the wavelength, and a value for a range is a mean over photon energy.", "These are the figures of the magnetic order that is given, and can change much with that order. The plasma energy and colour can be far off if the moments are false.", "The lowest plasmon is taken as the first energy at which ε₁ rises through zero with an ε₂ under 2, or under 5 if that zero is sharp. The strongest peak of energy loss can lie far higher. Over 8 eV ε₁ often grazes zero, so the plasmon can be many eV wide, and another zero could have counted. Its energy hasn't been tested against measurement."], "caution": "The crystal's structure or ground state is in some doubt; see the notes after the results.", "structure": {"cell": {"a": 5.166, "b": 7.145, "c": 2.617}, "sites": [["Ni", "4e", 0.25, 0.25, 0], ["Ir", "2c", 0.5, 0, 0.5], ["Zn", "2d", 0, 0, 0.5]], "relaxed_in": "r²SCAN", "starting_structure": "a calculated one from the Alexandria database"}, "values": {"unscreened_plasma_energy_of_free_electrons_eV": 4.85, "least_unscreened_plasma_energy_over_polarisations_eV": 4.15, "polarisation_of_plasmon_and_onset": "along c", "lowest_plasmon_eV": 15.71, "interband_onset_eV": null, "reflectance_percent": {"450 nm": 57, "550 nm": 63, "633 nm": 68, "650 nm": 68}, "permittivity_at_633_nm": {"ε1": -12, "ε2": 21}, "interband_ε2": {"0.5 eV": 114, "0.75 eV": 52, "1 eV": 37, "1.25 eV": 35, "1.5 eV": 30, "2 eV": 20, "3 eV": 13, "5 eV": 7.4}, "plasmonic_quality_−ε1/ε2_at_633_nm": 0.58, "colour_CIELAB": {"L*": 83, "a*": 1, "b*": 5, "C*": 5}, "sunlight_absorbed_by_an_opaque_piece_percent": 31, "daylight_through_a_10_nm_film_percent": 22, "width_of_hyperbolic_range_eV": 0.0, "absorption_of_a_small_sphere_in_water_um2_per_um3": {"400 to 700 nm": 16, "700 to 1350 nm": 3.7}, "mean_interband_ε2_from_800_to_2500_nm": 47}, "ground_state": {"method": "r²SCAN", "program": "dft", "energy_above_hull_meV_per_atom": 9, "magnetic_order": "antiferromagnetic", "kind_of_order_is_decided_in_this_method": false}, "notes_on_the_results": {"notes": ["The free electrons' plasma energy is 4.85 eV (4.8 along a, 4.2 along b and 5.5 along c). The plasmon is given for light polarised along c, where the crystal conducts best. That polarisation's ε₁ first rises through zero at 5.04 eV, but with an ε₂ of 6.1 that is too damped to count as a plasmon. The lowest zero that is sharp, or has little loss, is the plasmon at 15.71 eV.", "For light polarised along c, the ε₂ of the transitions between bands is already over 1 at 0.3 eV, the lowest energy that is looked at, so no onset is given. A clear window, in which it stays under 1 just above the plasmon, is looked for only where the plasmon lies under 5 eV.", "At 633 nm, depending on the polarisation, it reflects 66% along a, 68% along b and 69% along c, a contrast of 3 points.", "The absorption of a small sphere of it in water has no strong, clear peak between 0.5 and 5 eV, but rises to 65 μm² per μm³ by 5 eV. The sphere's plasmon needs ε₁ near −3.5 and a small ε₂.", "From 4.40 eV to 5.52 eV, ε₁ is negative for one polarisation and positive for another, and that is the widest of several such stretches. But to count as hyperbolic it has to be larger in size than ε₂ in both, and no such range is 0.05 eV wide. Within that stretch it comes nearest at 4.68 eV, where ε is 1.5 + 8.1i along a, −2.2 + 6.0i along b and −1.1 + 6.5i along c.", "The remaining notes are on the crystal's structure and ground state.", "The magnetic order is undecided, since the lowest states are too close to rank with confidence. DFT often gives a metal weak moments that the real one lacks, so this one's may not be real."]}, "run_times": {"this_property": ["r²SCAN single point with independent-particle optics (8 atoms, 2,366 k-points, 1,183-point k-mesh for the optics, 128 bands, k·p interpolation between the k-points, spin-polarised): 3.0 min on 16 vCPUs (AMD EPYC)."]}}